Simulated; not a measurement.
{"series": "Capture at the levels of Cu_Zn–v_O in wurtzite ZnO", "what_changes": "the charge", "about": "These values are gathered from the members' own records, and the series may have further members that aren't given here. A pair of members is compared in the methods that have both. The methods disagree on it if two put it in opposite orders, each by more than any stated margin, and it's otherwise too close to tell if one is within that margin. Signs are counted likewise. A percentage is null where the mean size is within the margin. Agreement between methods doesn't show that they're right.", "quantities": [{"quantity": "the level above the valence band, in eV", "methods_and_checks": ["DFT, in supercells of 120 to 224 sites, with the screened hybrid HSE06, r²SCAN with 1/ε∞ of exact exchange (DD-r²SCAN), the middle-range hybrid HISS and plain r²SCAN. Each has its own band edges and its own curves, along the line between the two charges' minima. A small v is a vacancy. HSE06's levels passed their lab check, missing 55 measured ones, mostly in Si, Ge and GaN, by 0.13 eV on average (10% of the gap), while HISS's and r²SCAN's failed it. HSE06's differences within a host missed by 0.14 eV, nearly their own mean size, its only three in oxides were about 0.4 eV too shallow, and no gate oxide or silicon nitride was checked."], "members": [{"member": "(+2/+1)", "HSE06": 1.63, "DD-r²SCAN": 2.21, "HISS": 2.07}, {"member": "(+1/0)", "note": "0 is never the stable charge. Its own record has further notes.", "HSE06": 2.09, "DD-r²SCAN": 2.54, "HISS": 2.95}, {"member": "(0/-1)", "note": "0 is never the stable charge. Its own record has further notes.", "HSE06": 1.83, "DD-r²SCAN": 2.44, "HISS": 2.38}], "agreement": {"margin": 0.03, "all methods": {"on_each_member's_sign": {"agree": 3, "disagree": 0}, "on_each_pair's_order": {"agree": 3, "disagree": 0}}, "DD-r²SCAN against HSE06": {"on_each_member's_sign": {"agree": 3, "disagree": 0}, "on_each_pair's_order": {"agree": 3, "disagree": 0}, "mean_difference": 0.547, "mean_absolute_difference_as_percent_of_the_mean_size": 29.5, "mean_absolute_difference_in_changes_between_members_as_percent_of_their_mean_size": 34.8}, "HISS against HSE06": {"on_each_member's_sign": {"agree": 3, "disagree": 0}, "on_each_pair's_order": {"agree": 3, "disagree": 0}, "mean_difference": 0.617, "mean_absolute_difference_as_percent_of_the_mean_size": 33.3, "mean_absolute_difference_in_changes_between_members_as_percent_of_their_mean_size": 91.3}}}, {"quantity": "the mean of the two charges' relaxation energies, in eV"}, {"quantity": "the classical barrier to capturing an electron, in eV, where the level is in the gap and the curves give one under 2.5"}, {"quantity": "the classical barrier to capturing a hole, in eV, where the level is in the gap and the curves give one under 2.5", "methods_and_checks": ["DFT, in supercells of 120 to 224 sites, with the screened hybrid HSE06, r²SCAN with 1/ε∞ of exact exchange (DD-r²SCAN), the middle-range hybrid HISS and plain r²SCAN. Each has its own band edges and its own curves, along the line between the two charges' minima. A small v is a vacancy. These missed their lab check: half of 16 in HSE06 were 0.12 to 2.3 eV where the measured activation energy is under 0.09, so a high one doesn't show that the real capture is slow."], "members": [{"member": "(+2/+1)", "note": "HSE06's, DD-r²SCAN's and HISS's rest on an extended curve."}, {"member": "(+1/0)", "note": "0 is never the stable charge. Its own record has further notes.", "HSE06": 0.01, "DD-r²SCAN": 0.0, "HISS": 0.0}, {"member": "(0/-1)", "note": "0 is never the stable charge. Its own record has further notes. HSE06's, DD-r²SCAN's and HISS's rest on an extended curve."}]}]}